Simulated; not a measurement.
{"title": "Na dissolved in ZrSi₂", "series": ["Guests in ZrSi₂, between the sites", "Guests in ZrSi₂, on the Si site", "Guests in ZrSi₂, on the Zr site", "Na in silicides, between the sites", "Na in silicides, on a metal's site", "Na in silicides, on a non-metal's site"], "method": "Plane-wave PAW DFT in our DFT code, in a neutral periodic cell of the ideal crystal, of fixed size, at 0 K, with no zero-point energy or spin–orbit coupling. The learned potential PET-MAD-S 1.6 proposed starting structures, and gives none of the values. r²SCAN relaxed them with quicker settings: a 2×2×2 k-mesh, a smearing of 0.2 eV, coarser grids, larger cores for a host's late metals, and plane waves that fade out around 390 eV. r²SCAN's energies are single points at those structures, on a 5×5×5 mesh (interpolated from a coarser one) with that cutoff at 390 eV and a search for lower electronic and magnetic states, and are extrapolated from a smearing of 0.1 eV to none. PBEsol, RPBE and optB86b-vdW gave single points on the coarse mesh, with spin only where r²SCAN has moments and with those structures stretched to each one's own lattice, and take r²SCAN's correction for the mesh.", "definitions": "A solution energy is that of putting one guest atom in the crystal, and is positive where that costs energy. The guest comes from body-centred cubic Na. A removed host atom goes to a reservoir at either of two limits. Each is where the host meets that pure element (hexagonal close-packed Zr; diamond-cubic Si) or, if that comes first, where the other element's vacancies cost nothing. Each method has its own limits, which are named as in r²SCAN. These are outer bounds, which ignore antisites, the host's other compounds and any that the guest would form. A relaxation volume is by how much the defect would swell the crystal at a fixed shape (which the bulk modulus also assumes), from the cell's pressure. The strain energy is roughly what that swelling would take off the solution energy, and hasn't been taken off. A route's highest saddle includes the making of any vacancy, and so is its activation energy in equilibrium, along its easiest direction. Routes and sites that aren't listed aren't compared, and may be lower.", "known_errors": "These solution energies haven't been checked against measurements. Interstitials' barriers in compounds haven't been checked against measurements. In compounds, activation energies were on average 51% off the measured ones, and 9 of 10 were too high. That misses our mark for the values. In tests, a final mesh 1.6 times as dense moved 9 solution energies by 0.03 eV on average (0.9% of their size, and 0.06 eV at most). Cells of twice the size moved 15 solution energies by 0.05 eV on average (1.4% of their size, and 0.19 eV at most). VASP in our DFT code's place moved 9 solution energies by 0.01 eV on average (0.3% of their size, and 0.03 eV at most).", "host": {"name": "ZrSi₂", "structure": "ZrSi₂ type (C49)", "space_group": "Cmcm (63)", "r²SCAN lattice constants, Å": [3.688, 14.868, 3.666], "r²SCAN bulk modulus, GPa": 133, "supercell": "120 sites, at least 13.93 Å from their images", "formation energy, eV per atom": {"r²SCAN": -0.66, "PBEsol": -0.76, "RPBE": -0.63, "optB86b-vdW": -0.67}, "r²SCAN mean Bader charges, e": {"Zr": 1.44, "Si": -0.72}, "r²SCAN chemical potentials, in eV from the pure elements'": {"Zr-rich (where Si vacancies cost nothing)": {"Zr": -0.4, "Si": -0.79}, "Si-rich": {"Zr": -1.99, "Si": 0.0}}}, "sites": {"on the Zr site": {"solution energy, eV": {"against pure Zr": {"r²SCAN": 3.31, "PBEsol": 3.54, "RPBE": 3.35, "optB86b-vdW": 3.27}, "Zr-rich (where Si vacancies cost nothing)": {"r²SCAN": 2.9, "PBEsol": 3.54, "RPBE": 3.13, "optB86b-vdW": 3.27}, "Si-rich": {"r²SCAN": 1.32, "PBEsol": 1.26, "RPBE": 1.47, "optB86b-vdW": 1.26}}, "agreement": "r²SCAN, PBEsol, RPBE and optB86b-vdW put its value against pure Zr from 3.27 to 3.54 eV, a spread of 8% of r²SCAN's value.", "in r²SCAN": {"guest's nearest atoms' distances, Å": {"Si": [2.72, 2.72, 2.72, 2.72, 2.84, 2.84, 2.85, 2.85, 2.94, 2.94]}, "guest's Bader charge, e": 0.79, "guest's Bader volume, Å³": 7.0, "guest's moment, μB": 0.0, "relaxation volume, Å³": 3.3, "those distances in the perfect crystal, Å": {"Si": [2.72, 2.72, 2.72, 2.72, 2.82, 2.82, 2.82, 2.82, 2.98, 2.98]}, "guest's distance from the site, Å": 0.03, "largest move of a host atom, Å": 0.03, "strain energy of the fixed cell, eV": 0.0, "atoms around the guest (x y z from it, Å)": "Si -1.84 0.79 1.84; Si 1.84 0.79 1.84; Si -1.84 0.79 -1.84; Si 1.84 0.79 -1.84; Si 0.00 -2.17 1.83; Si 0.00 -2.17 -1.83; Si -1.84 -2.17 0.00; Si 1.84 -2.17 0.00; Si 1.85 2.29 0.00; Si -1.85 2.29 0.00"}}, "on the Si site": {"solution energy, eV": {"against pure Si": {"r²SCAN": 1.73, "PBEsol": 2.09, "RPBE": 1.91, "optB86b-vdW": 1.84}, "Zr-rich (where Si vacancies cost nothing)": {"r²SCAN": 0.94, "PBEsol": 0.95, "RPBE": 1.08, "optB86b-vdW": 0.84}, "Si-rich": {"r²SCAN": 1.73, "PBEsol": 2.09, "RPBE": 1.91, "optB86b-vdW": 1.84}}, "agreement": "r²SCAN, PBEsol, RPBE and optB86b-vdW put its value against pure Si from 1.73 to 2.09 eV, a spread of 21% of r²SCAN's value.", "in r²SCAN": {"guest's nearest atoms' distances, Å": {"Si": [2.72, 2.72, 2.72, 2.72, 3.35, 3.35, 3.37, 3.38], "Zr": [2.94, 2.94, 2.94, 2.95]}, "guest's Bader charge, e": 0.72, "guest's Bader volume, Å³": 7.5, "guest's moment, μB": 0.0, "relaxation volume, Å³": 8.0, "those distances in the perfect crystal, Å": {"Si": [2.6, 2.6, 2.6, 2.6], "Zr": [2.82, 2.82, 2.82, 2.82]}, "guest's distance from the site, Å": 0.01, "largest move of a host atom, Å": 0.13, "strain energy of the fixed cell, eV": 0.01, "atoms around the guest (x y z from it, Å)": "Si 1.93 0.00 1.91; Si 1.93 0.00 -1.91; Si -1.94 0.00 1.91; Si -1.94 0.00 -1.91; Zr 0.00 -2.20 1.94; Zr 0.00 -2.20 -1.95; Zr 1.95 2.20 0.00; Zr -1.95 2.20 0.00; Si 1.78 -2.84 0.00; Si -1.78 -2.84 0.00; Si 0.00 2.86 -1.80; Si 0.00 2.86 1.79", "each Wyckoff site's energy over the lowest, with the quicker settings, eV": [["4c", 0.21], ["4c", 0.0]]}}, "added, as an interstitial": {"solution energy, eV": {"r²SCAN": 4.27, "PBEsol": 4.49, "RPBE": 4.41, "optB86b-vdW": 4.38}, "agreement": "r²SCAN, PBEsol, RPBE and optB86b-vdW put it from 4.27 to 4.49 eV, a spread of 5% of r²SCAN's value.", "in r²SCAN": {"form": "The guest is on a site of Si, 0.4 Å from its centre. An atom of Si (2.5 Å from the guest) lies off the sites, 2.3 Å from an atom of Si.", "guest's nearest atoms' distances, Å": {"Si": [2.46, 2.59, 2.59, 3.0, 3.0, 3.19, 3.19], "Zr": [2.65, 2.97, 3.08, 3.08]}, "guest's Bader charge, e": 0.72, "guest's Bader volume, Å³": 7.0, "guest's moment, μB": 0.0, "relaxation volume, Å³": 20.4, "atoms around the guest (x y z from it, Å)": "Si 0.00 1.17 2.17; Si 1.99 0.22 -1.64; Si -1.99 0.22 -1.64; Zr 0.00 -2.05 -1.68; Zr 0.00 -1.90 2.29; Si 2.09 0.18 2.15; Si -2.09 0.18 2.15; Zr 1.87 2.41 0.37; Zr -1.87 2.41 0.37; Si 1.77 -2.63 0.31; Si -1.77 -2.63 0.31; Si 0.00 0.23 -3.33; Si 0.00 3.14 -1.48", "strain energy of the fixed cell, eV": 0.09}}}, "compared": {"Zr-rich (where Si vacancies cost nothing)": {"lowest of these sites": {"r²SCAN": "Si site", "PBEsol": "Si site", "RPBE": "Si site", "optB86b-vdW": "Si site"}, "each route's highest saddle over the guest on its lowest site, eV": {"as an interstitial": {"r²SCAN": 4.43, "PBEsol": 4.62, "RPBE": 4.32, "optB86b-vdW": 4.53}, "by Si vacancies": {"r²SCAN": 1.29, "PBEsol": 1.21, "RPBE": 1.11, "optB86b-vdW": 1.13}}, "lowest of these routes": {"r²SCAN": "by Si vacancies", "PBEsol": "by Si vacancies", "RPBE": "by Si vacancies", "optB86b-vdW": "by Si vacancies"}}, "Si-rich": {"lowest of these sites": {"r²SCAN": "Zr site", "PBEsol": "Zr site", "RPBE": "Zr site", "optB86b-vdW": "Zr site"}, "each route's highest saddle over the guest on its lowest site, eV": {"as an interstitial": {"r²SCAN": 4.05, "PBEsol": 4.3, "RPBE": 3.93, "optB86b-vdW": 4.11}, "by Si vacancies": {"r²SCAN": 2.49, "PBEsol": 3.18, "RPBE": 2.38, "optB86b-vdW": 2.72}}, "lowest of these routes": {"r²SCAN": "by Si vacancies", "PBEsol": "by Si vacancies", "RPBE": "by Si vacancies", "optB86b-vdW": "by Si vacancies"}}}, "run_times": ["r²SCAN relaxation of the perfect supercell, in our DFT code (120 atoms): 83 s on 16 vCPUs (AMD EPYC).", "r²SCAN single points at the full cutoff, on the fine mesh with a search for lower electronic states, and on the coarse mesh, in our DFT code, 9 runs (120 to 121 atoms): 24 to 37 s each on one H100.", "single points in PBEsol, RPBE, optB86b-vdW, in our DFT code, 4 runs (120 to 121 atoms): 9 to 42 s each on one H100.", "relaxations of a reference crystal or molecule in each functional, in our DFT code, 8 runs (2 to 8 atoms): 5 to 55 s each on 8 vCPUs (AMD EPYC).", "a search for single sites' forms with the learned potential PET-MAD-S 1.6, which only proposes structures, 2 runs (120 atoms): 75 to 140 s each on 4 vCPUs (AMD EPYC).", "r²SCAN relaxations of one site, in our DFT code, 2 runs (120 atoms): 90 to 125 s each on 8 vCPUs (AMD EPYC 9755).", "a search for forms and paths with the learned potential PET-MAD-S 1.6, which only proposes structures, 2 runs (121 atoms): 1,369 to 1,514 s each on 8 vCPUs (AMD EPYC).", "a stretch of the search for the lowest path, which is many r²SCAN relaxations and elastic bands, in our DFT code (121 atoms): 432 s on one H100."]}